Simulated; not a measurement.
{"formula": "Y6AlTe2", "space_group": "P-62m", "property": "a calculation that gave no result", "of": {"calculation": "magnetocrystalline anisotropy", "settings": {"functional": "r2SCAN", "self-consistent": false}}, "method": {"name": "magnetocrystalline anisotropy, for the crystal as relaxed in r²SCAN+rVV10", "program": "dft"}, "caution": "The crystal's structure or ground state is in some doubt; see the notes after the results.", "structure": {"cell": {"a": 8.224, "c": 4.265}, "sites": [["Y", "3f", 0.4027, 0, 0], ["Y", "3g", 0.7528, 0, 0.5], ["Al", "1a", 0, 0, 0], ["Te", "2d", "1/3", "2/3", 0.5]], "relaxed_in": "r²SCAN+rVV10", "starting_structure": "a calculated one from the Alexandria database"}, "ground_state": {"method": "r²SCAN+rVV10", "program": "dft", "energy_above_hull_meV_per_atom": 37, "magnetic_order": "ferromagnetic", "kind_of_order_is_decided_in_this_method": false}, "notes_on_the_results": {"notes": ["The anisotropy is not settled, since the spins' response to spin–orbit coupling could not be solved.", "The remaining notes are on the crystal's structure and ground state.", "Another structure of this formula, one built by analogy with a form of Lu₆CuTe₂, in space group Pnma, lies 37 meV per atom below the crystal.", "The magnetic order is undecided, since the lowest states are too close to rank with confidence. DFT often gives a metal weak moments that the real one lacks, so this one's may not be real."]}, "run_times": {"this_calculation": ["r²SCAN single point with force-theorem magnetic anisotropy, stopped by an error (9 atoms, 225 k-points, spin-polarised): 68 s on 16 vCPUs (Intel Xeon)."]}}